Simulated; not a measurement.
{"formula": "Ca2VN3", "space_group": "Cmce", "property": "electric field gradients and quadrupole couplings", "method": {"name": "r²SCAN", "program": "dft", "known_error": "In our tests on 74 crystals, 83 quadrupole couplings of various elements lay typically 10% from the measured ones, and within 25% four times in five, though small ones can be far off."}, "notes": ["The gradients are for atoms at rest. Vzz is the tensor's principal value of largest size. A coupling is the size of eQVzz/h, for the isotope's tabulated quadrupole moment Q (Stone, IAEA, INDC(NDS)-0833, 2021). A site's number counts its element's sites in the structure's order.", "The remaining notes are on the crystal's structure and ground state.", "The gap in r²SCAN is typically 20 to 30% too narrow, by our tests."], "caution": "Some of these results are doubtful; see the notes after them.", "structure": {"cell": {"a": 5.542, "b": 10.52, "c": 11.567}, "sites": [["Ca", "8f", 0, 0.045, 0.1469], ["Ca", "8f", 0, 0.1364, 0.5775], ["V", "8f", 0, 0.2496, 0.8392], ["N", "8e", 0.25, 0.3038, 0.25], ["N", "8f", 0, 0.084, 0.3648], ["N", "8f", 0, 0.1581, 0.966]], "relaxed_in": "r²SCAN", "starting_structure": "a guess, made by putting other elements into another crystal's structure, and relaxing or resizing it with learned potentials"}, "values": {"sites": {"Ca1": {"Vzz_1e21_V_per_m2": -4.1, "asymmetry": 0.35, "isotope": "43Ca", "quadrupole_coupling_size_MHz": 4.05, "highest_NQR_line_MHz": 0.857}, "Ca2": {"Vzz_1e21_V_per_m2": 3.27, "asymmetry": 0.69, "isotope": "43Ca", "quadrupole_coupling_size_MHz": 3.22, "highest_NQR_line_MHz": 0.656}, "V": {"Vzz_1e21_V_per_m2": 4.17, "asymmetry": 0.53, "Vzz_axis": "along a", "isotope": "51V", "quadrupole_coupling_size_MHz": 5.24, "highest_NQR_line_MHz": 1.09}, "N1": {"Vzz_1e21_V_per_m2": -1.78, "asymmetry": 0.14, "isotope": "14N", "quadrupole_coupling_size_MHz": 0.878, "highest_NQR_line_MHz": 0.69}, "N2": {"Vzz_1e21_V_per_m2": 2.33, "asymmetry": 0.85, "isotope": "14N", "quadrupole_coupling_size_MHz": 1.15, "highest_NQR_line_MHz": 1.11}, "N3": {"Vzz_1e21_V_per_m2": 2.6, "asymmetry": 0.84, "isotope": "14N", "quadrupole_coupling_size_MHz": 1.28, "highest_NQR_line_MHz": 1.23}}}, "ground_state": {"method": "r²SCAN", "program": "dft", "energy_above_hull_meV_per_atom": 9, "magnetic_order": "none"}, "notes_on_the_results": {"notes": ["By Löwdin's projections, V's d orbitals hold 3.57 electrons, and dxy + dx²−y² − (dxz + dyz)/2 − dz² is +0.14, with z along the axis of Vzz. These counts move charge from anions to cations, so they compare only between sites with like neighbours, and to about 0.03 electron. A positive imbalance makes Vzz more positive, but uneven p orbitals, which aren't counted, often outweigh it.", "Where the asymmetry is near 1, Vzz's sign and axis say little.", "The remaining notes are on the crystal's structure and ground state.", "The crystal lies 9 meV per atom above another structure of this formula, a measured one (COD 8100807) in space group C2/c."]}, "run_times": {"this_property": ["r²SCAN single point with electric field gradients (24 atoms, 120 k-points): 5 s on 16 vCPUs (AMD EPYC).", "r²SCAN single point (24 atoms, 120 k-points): 17 s on 16 vCPUs (AMD EPYC).", "Together these used 5.9 vCPU-minutes."]}}